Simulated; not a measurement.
{"formula": "Pr3Ni6Ga2", "space_group": "Im-3m", "property": "orbital make-up of the electronic states", "method": {"name": "r²SCAN, with Löwdin's projections of the states", "program": "our DFT code", "known_error": "In our tests on 61 crystals, our DFT code and VASP agreed within 0.05 eV on a centre and 1 point on a share nine times in ten, but another choice of orbitals often changes a share by 10 to 60% of itself, and typically moves a centre by 0.1 eV, or by 0.3 for an early metal's d and 0.7 for a metal's p."}, "notes": ["Our DFT code projects the states on free atoms' orbitals, made orthogonal by Löwdin's method, and our own script averages over energy, so counts and shares are approximate.", "A shell's centre is the mean energy of the middle 80% of its filled states, over all its element's atoms, and its marks are the means around their 10% and 90% points. Its count includes its share of the bonds, so a formally empty shell has one too.", "Energies are from the Fermi level, and states are counted down to −12 eV, or −17 for Pr 5d, Ga 4s and Ga 4p. A shell may have gaps between its marks, so its centre is a mean and needn't be a level. Weight in a distant band can pull a mark far out, and the centre too.", "Densities of states are of both spins, and are converged to about 5%, except beside narrow peaks and in dips. Those at the Fermi level are averaged over about 0.1 eV, so beside a steep edge they take in its tail.", "The rest of the states lies in shells that aren't named, such as most elements' outer s, or in no orbital, as between the atoms. Most metals' empty p shells aren't projected on, so their neighbours' counts and shares take in part of that weight.", "The d shell of Pr is wide enough to take in part of the neighbours' states, so its weight in the filled states and at the Fermi level can be too high.", "The remaining notes are on the crystal's structure and ground state.", "Pr is calculated as trivalent, with its 4f electrons held in the core, so their moment and levels are left out. Its PAW file is pslibrary's, regenerated with an added f projector that was set by agreement with VASP."], "caution": "The crystal's structure or ground state is in some doubt; see the notes after the results.", "values": {"filled_shells": {"Pr 5d": {"electrons_per_atom": 2.5, "centre_eV": -2.41, "lower_mark_eV": -5.4, "upper_mark_eV": -0.4}, "Ni 3d": {"electrons_per_atom": 8.9, "centre_eV": -1.92, "lower_mark_eV": -3.1, "upper_mark_eV": -1.0}, "Ga 4s": {"electrons_per_atom": 1.2, "centre_eV": -7.16, "lower_mark_eV": -8.2, "upper_mark_eV": -3.1}, "Ga 4p": {"electrons_per_atom": 2.4, "centre_eV": -2.98, "lower_mark_eV": -5.0, "upper_mark_eV": -0.5}}, "states_at_the_fermi_level_per_eV_per_atom": 0.65, "mean_states_per_eV_per_atom_in_ranges_from_the_fermi_level": {"−1.5 to 0 eV": 1.36, "−0.3 to 0 eV": 0.49, "0 to 0.3 eV": 0.67, "0 to 1.5 eV": 0.6}, "shares_at_the_fermi_level_percent": {"Ni 3d": 37, "Pr 5d": 34, "Ga 4p": 20, "Ga 4s": 1, "the rest": 9}, "states_at_the_fermi_level_per_eV_per_atom_of_its_element": {"Pr 5d": 0.81, "Ni 3d": 0.44, "Ga 4s": 0.033, "Ga 4p": 0.72}}, "structure": {"cell": {"a": 9.048}, "sites": [["Pr", "12e", 0.2915, 0, 0], ["Ni", "24h", 0, 0.334, 0.334], ["Ga", "8c", 0.25, 0.25, 0.25]], "relaxed_in": "r²SCAN", "starting_structure": "a calculated one from the Materials Project"}, "ground_state": {"method": "r²SCAN", "program": "our DFT code", "energy_above_hull_meV_per_atom": 26, "magnetic_order_without_4f_moments": "ferromagnetic", "kind_of_order_is_decided_in_this_method": false}, "notes_on_the_results": {"notes": ["Within 1.5 eV of the Fermi level the density of states, per eV and atom and averaged over about 0.1 eV, is highest (3.17) at −1.25 eV. It stays above half of that from −2.98 to −0.93 eV, which reaches beyond those 1.5 eV. Within 1.5 eV of the Fermi level it is lowest (0.22) at +1.15 eV.", "The remaining notes are on the crystal's structure and ground state.", "DFT often gives a metal weak moments, outside its 4f shells, that the real one lacks, so this one's may not be real. In the real crystal, ordered 4f spins can induce such weak moments, and set their order."]}, "run_times": {"this_property": ["Our DFT code, r²SCAN single point with density of states, 2 runs (22 atoms, 11×11×11 k-mesh for the density of states, spin-polarised): 1.7 min (6×6×6 k-mesh) and 2.6 min (9×9×9 k-mesh) on 16 vCPUs (AMD EPYC)."]}}